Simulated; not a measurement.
{"formula": "Y3Rh3In2Sn", "space_group": "Amm2", "property": "plasma frequency and Fermi velocity", "method": {"name": "r²SCAN", "program": "The DFT code and BoltzTraP2 26.3.1", "known_error": "In our tests on 28 metals, its plasma frequencies missed the measured ones by 13% in the median and were mostly too high, most of all in the magnets Fe and FeSn, at 1.7 and 2.6 times the measured."}, "notes": ["BoltzTraP2 interpolated the bands from 3328 irreducible k-points. The sums over the Fermi surface are at 300 K, without spin–orbit coupling. The plasma frequency is Drude's, unscreened. All electrons are taken to have one mean free path λ, which isn't calculated. Correlations that make electrons heavier are left out."], "values": {"plasma_frequency_eV": 3.17, "rms_fermi_velocity_1e5_m_per_s": 3.69, "resistivity_times_mean_free_path_1e-16_ohm_m2": 19.7, "lowest_plasma_frequency_eV": 2.33, "highest_plasma_frequency_eV": 4.23, "resistivity_times_mean_free_path_along_best_axis_1e-16_ohm_m2": 12.4, "resistivity_times_mean_free_path_along_worst_axis_1e-16_ohm_m2": 30.4}, "structure": {"cell": {"a": 3.895, "b": 13, "c": 7.497}, "sites": [["Y", "2a", 0, 0, 0], ["Y", "4d", 0, 0.2029, 0.3863], ["Rh", "2a", 0, 0, 0.5854], ["Rh", "4e", 0.5, 0.1644, 0.0948], ["In", "4e", 0.5, 0.1287, 0.7203], ["Sn", "2b", 0.5, 0, 0.3362]], "relaxed_in": "r²SCAN", "starting_structure": "a calculated one from the Open Quantum Materials Database"}, "ground_state": {"method": "r²SCAN", "program": "dft", "energy_above_hull_meV_per_atom": 7, "magnetic_order": "none"}, "notes_on_the_results": {"notes": ["The plasma frequency is 4.23 eV along a, 2.60 along b and 2.33 along c, with a root mean square of 3.17. On their own k-mesh, these sums have 0.59 states per eV and atom at the Fermi level.", "The resistivity times λ is 12.4 × 10⁻¹⁶ Ω m² along a, 25.8 along b and 30.4 along c, with a harmonic mean of 19.7."]}, "run_times": {"this_property": ["r²SCAN single point with band energies (9 atoms, 240 k-points, bands at 79 k-points): 31 s on 4 vCPUs (AMD EPYC).", "r²SCAN single point with band energies, 10 runs (9 atoms, 240 k-points): from 12 s (bands at 190 k-points) to 52 s (bands at 1,260 k-points) on 16 vCPUs (AMD EPYC), summing to 5.8 min.", "BoltzTraP2, band interpolation and Boltzmann transport, 4 runs (9 atoms, 7 bands): from 3 s (79 irreducible k-points) to 12 s (1,260 irreducible k-points) on 4 vCPUs (AMD EPYC), summing to 25 s.", "BoltzTraP2, band interpolation and Boltzmann transport (9 atoms, 7 bands, 3,328 irreducible k-points): 35 s on 32 vCPUs (Intel Xeon).", "Together these used 1.9 vCPU-hours."]}}